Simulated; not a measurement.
{"title": "Oxidant's insertion, on hydroxylated anatase TiO₂(001), with 4.7 terminal OH per nm²: first Ti(OiPr)₄ binds at O–H and loses OiPr as iPrOH; and in this step O₃ enters a C–H bond of the grafted group's OiPr", "sort": "oxidant's insertion", "process": "Steps of this sort occur in a co-reactant's half-cycle of atomic layer deposition. These molecules and this surface are one of many combinations that were calculated for comparison, and need not be a working process.", "equation": "O–Ti(OiPr)₃* + O₃ → O–Ti(OiPr)₂(OCMe₂–OOOH)*", "notation": "A star marks what is bound to the surface. The atoms before a grafted atom count the surface's hydrogens that its ligands have taken, and it may be bonded to more. OiPr is isopropoxo.", "surface": "hydroxylated anatase TiO₂(001), with 4.7 terminal OH per nm², carrying the product of O–H* + Ti(OiPr)₄ → O–Ti(OiPr)₃* + iPrOH. Its Ti atom is bonded to one O and one OH of the face's own", "molecules": ["Ti(OiPr)₄, tetraisopropoxotitanium (TTIP)", "O₃, ozone"], "series": [{"series": "on several surfaces: first Ti(OiPr)₄ binds at X–H and loses OiPr as iPrOH; and in this step O₃ enters a C–H bond of the grafted group's OiPr", "what_changes": "the surface", "here": "hydroxylated anatase TiO₂(001), with 4.7 terminal OH per nm²"}, {"series": "on hydroxylated anatase TiO₂(001), with 4.7 terminal OH per nm²: first TiL₄ binds at O–H and loses L as HL; and in this step O₃ enters a C–H bond of the grafted group's L", "what_changes": "the ligand L", "here": "OiPr"}], "method": {"slab": "The slab was cut from the bulk crystal, with 4 trilayers, of which the lowest 2 are held. Split water has opened every third row of its Ti–O–Ti bridges, at places that were sought with the learned potential PET-MAD and ranked in r²SCAN+rVV10. Its back has the same ending, which is held too. The cell has r²SCAN+rVV10's own lattice constants. The spacing of the opened rows is this cell's, and the slab leaves out the real clean face's reconstruction. One OH in six gives no hydrogen bond. For this record DFT relaxed all but the 63 held atoms of the slab's 159 (Ti₃₇C₉H₃₂O₈₁), in a periodic cell of 11.33 by 11.33 Å at 90° (1.28 nm²) that is 30 Å high.", "dft": "Plane-wave PAW DFT in our DFT code, with a cutoff of 540 eV (around which the plane waves fade out), a 2×2 mesh of k-points shifted from Γ by 0.5 and 0.5 of a step, Gaussian smearing of 0.01 eV and a dipole correction. Each gas is one molecule in a box, at the same cutoff. Structures were converged on r²SCAN+rVV10's own forces, to 0.03 eV/Å unless a doubt says otherwise, by our optimiser, in which a learned potential only chooses the next point. Each energy is then a single point with a search for lower electronic states, magnetic ones included. The values in HSE06-D3(BJ), rev-vdW-DF2 and RPBE are such single points on r²SCAN+rVV10's structures, and not those methods' own minima or saddles. RPBE has no dispersion term, so can put a state that dispersion binds, as it does a large adsorbed molecule, far too high.", "search": "Paths were searched with the potential PET-MAD (PET-MAD-S 1.6, learned from r²SCAN without spin), with D3(BJ) added. From 3 choices of reacting atoms it relaxed 270 poses with the bonds half made, tried to climb from 41 of them to saddles, and drove the bonds from 20 other starts, and found 13 paths, repeats included. A second learned potential made 156 further searches for saddles and relaxed 200 poses of the adsorbed gas. The path that is given began as the second potential's proposal. 6 of the lowest paths were then tried in DFT. The record gives one that runs downhill from the gas if there is one, and otherwise the lowest, preferring those without side reactions. Each saddle has a negative curvature in DFT, and was followed down on both sides. A lower path, or another reaction altogether, may exist. Any barrier between the gas and the path's start wasn't searched for in DFT.", "zero_point_terms": "They are harmonic, from the vibrations of 14 atoms at and around the reacting bonds, with all the others held. Each is for r²SCAN+rVV10's own states, and needn't suit a method whose value is between others."}, "known_errors": ["This sort of step hasn't been checked against measurements. Where 17 of our saddles' energies from the gas were set against experiments, mostly for small molecules on silicon and metals, r²SCAN+rVV10 was off by 0.38 eV on average (70% of their mean size), and too low in 16. On the same structures the error was 0.30 eV (55%) in rev-vdW-DF2, 0.28 eV (51%) in RPBE.", "In 97 random steps of this kind, searched with one potential, a second search with twice the tries found a path more than 0.1 eV lower, or one with no barrier, in 16, where barriers averaged 0.9 eV. Three slower ones hadn't ended, and neither search can find a mechanism that wasn't among its routes.", "On our structures, mostly of non-metals, VASP's single points repeated 133 of r²SCAN+rVV10's barriers to 0.008 eV on average (1% of their mean size), and 159 reaction energies to 0.012 eV (1%). A finer k-mesh moved such values by under 0.01 eV on average (under 1%), and by 0.17 eV at most.", "Energies are electronic ones, extrapolated to no smearing, with no zero-point, thermal or entropy terms and no spin–orbit coupling. They hold for this slab and coverage, and the slab's size wasn't varied for this case."], "doubts": ["Ozone is partly a diradical, which one determinant describes poorly, so its barriers are less sure than the others'."], "reacting_bonds": {"site_and_mechanism": "at a CH bonded to two C and one O", "bonds_to_form": ["C128–O160", "H134–O162"], "bonds_to_break": ["C128–H134"]}, "outcome": "One saddle was found on the path.", "values": [{"quantity": "barrier", "definition": "The energy of the saddle less that of the adsorbed complex. The path itself starts 0.13 eV above the latter, and no barrier between those two was calculated. In HSE06-D3(BJ) and RPBE, another of the path's saddles or minima gives a larger value, which is the one given.", "eV": null}, {"quantity": "saddle's energy from the gas", "definition": "The energy of the saddle less that of the reactants apart. It's negative where the saddle lies below the gas's level.", "eV": null}, {"quantity": "reverse barrier", "definition": "The energy of the saddle less that of the path's end.", "eV": null}, {"quantity": "largest rise", "definition": "Each method's own largest rise from one state to a later one, between the reactants and the products, among the states that it calculated. In r²SCAN+rVV10 it's from the adsorbed complex to the saddle.", "eV": null}, {"quantity": "adsorption energy", "definition": "The energy of the adsorbed complex less that of the reactants apart. It's negative where the gas binds, before it reacts. Only places near the reacting sites were searched.", "eV": {"r²SCAN+rVV10": -0.45, "HSE06-D3(BJ)": -0.02, "rev-vdW-DF2": -0.32, "RPBE": 0.38}, "agreement": "The slab's 3 methods with dispersion agree on the sign, and span 0.43 eV, or 96% of r²SCAN+rVV10's value. RPBE, without dispersion, has the opposite sign to r²SCAN+rVV10.", "zero_point_term_to_add_eV": {"r²SCAN+rVV10": 0.05}}, {"quantity": "reaction energy", "definition": "The energy of the path's end less that of the reactants apart. It's negative where the step releases energy. The product is the minimum in which this path ends, and may not be the lowest.", "eV": {"r²SCAN+rVV10": -2.66, "HSE06-D3(BJ)": -2.56, "rev-vdW-DF2": -2.31, "RPBE": -1.67}, "agreement": "The slab's 3 methods with dispersion agree on the sign, and span 0.35 eV, or 13% of r²SCAN+rVV10's value. RPBE, without dispersion, has the same sign as r²SCAN+rVV10.", "zero_point_term_to_add_eV": {"r²SCAN+rVV10": 0.12}}], "notes": ["A separate search over sites and conformers found no product of this equation alone that lies more than 0.05 eV below this path's.", "No rate is given, since the barrier or the vibrations that were calculated don't support one."], "states": {"about": "All of these are r²SCAN+rVV10's, unless a key names another method. An atom's number is its place in the cell, and a bonded neighbour is any atom within about 1.3 times the sum of the covalent radii, which at a saddle can be a mere contact. Energies count from the surface before the step, with any arriving gas far away. An imaginary wavenumber is from DFT's curvature along a direction that the optimiser's model gave, so its size is a lower limit. Atoms' moments are Hirshfeld's. A slab's gap and edges are those of the whole thin slab at its k-points, surface states and underside included, so they aren't the material's own. Those points omit Γ, so they can overstate even the slab's gap, and serve only to compare states. Where a molecule has no bound empty level, its LUMO is a state of its box. The dipole is the whole cell's, and is positive where its positive end is on top.", "in_order": [{"state": "the surface before the step", "is": "a minimum", "lengths_Å": {"C128–H134": 1.1}, "bonded_neighbours_Å": {"C128": "H134 1.10, O130 1.42, C127 1.52, C129 1.52", "H134": "C128 1.10"}, "bader_charges_e": {"C128": 0.56, "H134": 0.0}, "gap_eV": {"r²SCAN+rVV10": 2.17, "HSE06-D3(BJ)": 3.26}, "band_edges_from_the_vacuum_eV": {"r²SCAN+rVV10": {"highest_filled": -6.55, "lowest_empty": -4.39}, "HSE06-D3(BJ)": {"highest_filled": -7.33, "lowest_empty": -4.07}}, "dipole_e_Å": 0.37}, {"state": "the arriving gas", "is": "a molecule of O₃", "bonded_neighbours_Å": {"O160": "O161 1.27", "O162": "O161 1.27"}, "bader_charges_e": {"O160": -0.1, "O162": -0.1}, "moments_muB": {"molecule": 0.0, "O160": 0.34, "O162": -0.34}, "homo_lumo_gap_eV": {"r²SCAN+rVV10": 2.37, "HSE06-D3(BJ)": 4.42}}, {"state": "the adsorbed complex", "is": "a minimum off the path, the lowest that was found with the gas whole, which may lie at another site", "energy_eV": -0.45, "lengths_Å": {"O162–Ti100": 2.34, "O160–Ti100": 2.87}, "bonded_neighbours_Å": {"Ti100": "O109 1.83, O113 1.86, O91 1.91, O94 1.95, O83 1.96, O162 2.34", "O160": "O161 1.27", "O162": "O161 1.29, Ti100 2.34"}, "bader_charges_e": {"Ti100": 2.35, "O160": -0.18, "O162": -0.23, "sum over the atoms from the gas": -0.22}, "moments_muB": {"cell": 0.0, "O162": -0.18}, "gap_eV": {"r²SCAN+rVV10": 0.6, "HSE06-D3(BJ)": 1.57}, "dipole_e_Å": 0.63, "other_bonds_since_the_reactants": "Ti100–O162 formed"}, {"state": "the path's start", "is": "a minimum", "energy_eV": -0.33, "lengths_Å": {"C128–O160": 3.59, "H134–O162": 2.54, "C128–H134": 1.1}, "bonded_neighbours_Å": {"C128": "H134 1.10, O130 1.41, C127 1.52, C129 1.52", "H134": "C128 1.10", "O160": "O161 1.28", "O162": "O161 1.26"}, "bader_charges_e": {"C128": 0.58, "H134": 0.0, "O160": -0.17, "O162": -0.1, "sum over the atoms from the gas": -0.06}, "moments_muB": {"cell": 0.0, "O160": 0.24, "O162": -0.23}, "gap_eV": {"r²SCAN+rVV10": 0.51, "HSE06-D3(BJ)": 2.04}, "dipole_e_Å": 0.49}, {"state": "the saddle", "is": "a saddle", "energy_eV": -0.27, "lengths_Å": {"C128–O160": 3.73, "H134–O162": 1.42, "C128–H134": 1.21}, "angles_deg": {"H134–C128–O160": 35, "C128–H134–O162": 173}, "imaginary_wavenumber_per_cm": 181, "bonded_neighbours_Å": {"C128": "H134 1.21, O130 1.36, C129 1.51, C127 1.52", "H134": "C128 1.21", "O160": "O161 1.30", "O162": "O161 1.32"}, "bader_charges_e": {"C128": 0.57, "H134": 0.22, "O160": -0.26, "O162": -0.26, "sum over the atoms from the gas": -0.4}, "moments_muB": {"cell": 0.0, "O160": 0.36, "O161": 0.18, "O162": -0.18, "C128": -0.14}, "gap_eV": {"r²SCAN+rVV10": 1.43, "HSE06-D3(BJ)": 2.48}, "dipole_e_Å": 0.55}, {"state": "the path's end", "is": "a minimum", "energy_eV": -2.66, "lengths_Å": {"C128–O160": 1.43, "H134–O162": 0.99, "C128–H134": 3.63}, "bonded_neighbours_Å": {"C128": "O130 1.40, O160 1.43, C129 1.52, C127 1.53", "H134": "O162 0.99", "O160": "C128 1.43, O161 1.52", "O162": "H134 0.99, O161 1.38"}, "bader_charges_e": {"C128": 1.02, "H134": 0.61, "O160": -0.64, "O162": -0.53, "sum over the atoms from the gas": -1.23}, "gap_eV": {"r²SCAN+rVV10": 1.84, "HSE06-D3(BJ)": 3.24}, "dipole_e_Å": 0.37}]}, "structures": {"about": "Positions in Å of the reacting groups and the atoms that hold them, with the vacuum along +z. The slab is periodic in its plane, so two bonded atoms may be printed a cell apart. The minima and saddles are r²SCAN+rVV10's.", "the path's start": "C127 9.15 1.68 19.77; C128 9.03 3.19 19.88; C129 9.02 3.68 21.32; O130 10.08 3.83 19.19; H134 8.09 3.52 19.39; O160 5.72 1.96 19.22; O161 5.29 3.09 19.61; O162 5.66 4.10 18.95", "the saddle": "C127 9.29 1.55 19.70; C128 9.25 3.03 20.02; C129 9.40 3.39 21.48; O130 10.05 3.79 19.22; H134 8.12 3.37 19.76; O160 5.85 1.82 19.10; O161 5.98 2.76 19.99; O162 6.76 3.76 19.62", "the path's end": "C127 9.65 1.15 19.47; C128 9.36 2.59 19.88; C129 9.63 2.86 21.35; O130 10.07 3.51 19.10; H134 6.87 4.83 18.48; O160 7.96 2.70 19.59; O161 7.49 4.07 20.07; O162 6.43 4.40 19.25"}, "run_times": ["search for the lowest product with the learned potential PET-MAD and D3(BJ), 2 runs (162 to 171 atoms): 931 to 1,454 s each on 16 vCPUs (AMD EPYC).", "first guesses at the step's saddles with the learned potential PET-MAD and D3(BJ), 2 runs (162 to 171 atoms): 1,009 to 1,079 s each on 16 vCPUs (AMD EPYC).", "relaxations with a learned potential, and not DFT, 3 runs (159 to 162 atoms): 51 to 55 s each on one shared H100.", "checks of the proposed structures with the learned potential PET-MAD and D3(BJ), 3 runs (162 to 171 atoms): 37 to 541 s each on 8 vCPUs (AMD EPYC, Intel Xeon).", "r²SCAN+rVV10 relaxation in our DFT code, with the learned potential PET-MAD choosing the steps, 15 runs (126 to 162 atoms): 88 to 4,707 s each on 16 vCPUs (AMD EPYC, Intel Xeon).", "r²SCAN+rVV10 single point in our DFT code, with a search for lower electronic states, 18 runs (126 to 162 atoms): 220 to 1,197 s each on 16 vCPUs (AMD EPYC).", "r²SCAN+rVV10 relaxation of a molecule in our DFT code, with the learned potential PET-MAD choosing the steps (45 atoms): 53 s on 16 vCPUs (AMD EPYC).", "r²SCAN+rVV10 single point of a molecule in our DFT code, with a search for lower electronic states (45 atoms): 74 s on 16 vCPUs (AMD EPYC).", "relaxations with the learned potential PET-MAD and D3(BJ) (159 atoms): 232 s on 16 vCPUs (AMD EPYC).", "search for the step's paths with the learned potential PET-MAD and D3(BJ) (162 atoms): 21,457 s on 16 vCPUs (AMD EPYC).", "searches for saddles and their ends with a learned potential, and not DFT, 3 runs (162 atoms): 38 to 371 s each on one shared H100.", "turning groups about their bonds, with no energies: 3 s on 4 vCPUs (AMD EPYC).", "r²SCAN+rVV10 relaxation of a molecule in our DFT code, with the learned potential PET-MAD choosing the steps, 2 runs (3 atoms): 18 to 55 s each on 8 vCPUs (AMD EPYC).", "r²SCAN+rVV10 single point of a molecule in our DFT code, with a search for lower electronic states, 2 runs (3 atoms): 31 to 55 s each on 8 vCPUs (AMD EPYC).", "r²SCAN+rVV10 search for saddles and their ends in our DFT code, with the learned potential PET-MAD choosing the steps (162 atoms): 17,342 s on 16 vCPUs (AMD EPYC).", "rev-vdW-DF2 single point of a molecule in our DFT code, with a search for lower electronic states (3 atoms): 19 s on 8 vCPUs (AMD EPYC).", "RPBE single point of a molecule in our DFT code, with a search for lower electronic states (3 atoms): 10 s on 8 vCPUs (AMD EPYC).", "HSE06-D3(BJ) single point of a molecule in our DFT code, with a search for lower electronic states (3 atoms): 12 s on 8 vCPUs (AMD EPYC).", "rev-vdW-DF2 single point in our DFT code, with a search for lower electronic states (159 atoms): 239 s on 16 vCPUs (AMD EPYC).", "RPBE single point in our DFT code, with a search for lower electronic states (159 atoms): 201 s on 16 vCPUs (AMD EPYC).", "HSE06-D3(BJ) single point in our DFT code, with a search for lower electronic states (159 atoms): 34 s on one H200.", "rev-vdW-DF2 single points on 4 structures in our DFT code, with a search for lower electronic states (162 atoms): 1,164 s on 16 vCPUs (AMD EPYC).", "RPBE single points on 4 structures in our DFT code, with a search for lower electronic states (162 atoms): 1,128 s on 16 vCPUs (AMD EPYC).", "HSE06-D3(BJ) single points on 4 structures in our DFT code, with a search for lower electronic states (162 atoms): 157 s on one H100.", "r²SCAN+rVV10 force constants by finite differences in our DFT code, 5 runs (159 to 162 atoms): 2,081 to 20,850 s each on 16 vCPUs (AMD EPYC, Intel Xeon).", "r²SCAN+rVV10 force constants by finite differences in our DFT code (3 atoms): 103 s on 8 vCPUs (AMD EPYC)."]}